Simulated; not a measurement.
{"formula": "TiAu4In", "space_group": "Pmmm", "property": "optical response and colour of a metal", "method": {"name": "r²SCAN", "program": "dft", "known_error": "In our tests on 21 metals, its reflectance near 633 nm missed the measured one by 4 percentage points in the median, but by 19 to 28 in copper, TiN and AuAl₂, and in an earlier test by 38 in VN."}, "notes": ["The spectrum is that of independent particles, without local fields or spin–orbit coupling. The free electrons' damping isn't calculated, but taken as 0.1 eV. The transitions between bands are smeared by 0.1 eV, and their lifetimes, which would smooth peaks and dips, are left out.", "A reflectance is a flat surface's at normal incidence, and the colour is that of its mirror reflection in daylight. They and ε are means over polarisations. The film is free-standing and has that mean ε, and the sunlight is AM1.5G. The sphere is far smaller than the wavelength, and a value for a range is a mean over photon energy. The dip is the lowest clear local minimum from 390 to 750 nm, and its place is only rough.", "r²SCAN puts the filled d bands of Au too high, so any transitions from them begin too low, in a true metal by some tenths of an eV. These are the figures of the magnetic order that is given, and can change much with that order. The plasma energy and colour can be far off if the moments are false.", "The lowest plasmon is taken as the first energy at which ε₁ rises through zero with an ε₂ under 2, or under 5 if that zero is sharp. The strongest peak of energy loss can lie far higher. Over 8 eV ε₁ often grazes zero, so the plasmon can be many eV wide, and another zero could have counted. Its energy hasn't been tested against measurement.", "The remaining notes are on the crystal's structure and ground state.", "r²SCAN can give a metal moments that are too large, or that the real one lacks, and can choose the wrong order."], "caution": "The crystal's structure or ground state is in some doubt; see the notes after the results.", "structure": {"cell": {"a": 3.312, "b": 3.677, "c": 8.824}, "sites": [["Ti", "1a", 0, 0, 0], ["Au", "2q", 0, 0, 0.3262], ["Au", "2t", 0.5, 0.5, 0.1566], ["In", "1h", 0.5, 0.5, 0.5]], "relaxed_in": "r²SCAN", "starting_structure": "a calculated one from the Alexandria database"}, "values": {"unscreened_plasma_energy_of_free_electrons_eV": 4.42, "least_unscreened_plasma_energy_over_polarisations_eV": 2.77, "polarisation_of_plasmon_and_onset": "along a", "lowest_plasmon_eV": 10.76, "interband_onset_eV": null, "reflectance_percent": {"450 nm": 58, "550 nm": 54, "633 nm": 57, "650 nm": 58}, "permittivity_at_633_nm": {"ε1": -2.8, "ε2": 22}, "dip_in_reflectance": {"wavelength_nm": 520, "reflectance_percent": 53}, "interband_ε2": {"0.5 eV": 65, "0.75 eV": 52, "1 eV": 49, "1.25 eV": 38, "1.5 eV": 29, "2 eV": 21, "3 eV": 18, "5 eV": 7.5}, "plasmonic_quality_−ε1/ε2_at_633_nm": 0.13, "colour_CIELAB": {"L*": 79, "a*": 4, "b*": -3, "C*": 5}, "sunlight_absorbed_by_an_opaque_piece_percent": 37, "daylight_through_a_10_nm_film_percent": 22, "width_of_hyperbolic_range_eV": 0.0, "absorption_of_a_small_sphere_in_water_um2_per_um3": {"400 to 700 nm": 13, "700 to 1350 nm": 4.4}, "mean_interband_ε2_from_800_to_2500_nm": 45}, "ground_state": {"method": "r²SCAN", "program": "dft", "energy_above_hull_meV_per_atom": 60, "magnetic_order": "ferromagnetic", "kind_of_order_is_decided_in_this_method": false}, "notes_on_the_results": {"notes": ["The free electrons' plasma energy is 4.42 eV (5.1 along a, 5.0 along b and 2.8 along c). The plasmon is given for light polarised along a, where the crystal conducts best. That polarisation's ε₁ first rises through zero at 1.88 eV, but with an ε₂ of 18 that is too damped to count as a plasmon. The lowest zero that is sharp, or has little loss, is the plasmon at 10.76 eV.", "For light polarised along a, the ε₂ of the transitions between bands is already over 1 at 0.3 eV, the lowest energy that is looked at, so no onset is given. A clear window, in which it stays under 1 just above the plasmon, is looked for only where the plasmon lies under 5 eV.", "At 633 nm, by axis, ε is 0.85 + 20i along a, −3.0 + 21i along b and −6.1 + 25i along c. Depending on the polarisation, it reflects 53% along a, 57% along b and 62% along c, a contrast of 9 points.", "The absorption of a small sphere of it in water has no strong, clear peak between 0.5 and 5 eV, but rises to 69 μm² per μm³ by 5 eV. The sphere's plasmon needs ε₁ near −3.5 and a small ε₂.", "From 0.3 eV, the lowest energy that is looked at, to 1.31 eV, ε₁ is negative for one polarisation and positive for another, and that is the widest of several such stretches. But to count as hyperbolic it has to be larger in size than ε₂ in both, and no such range is 0.05 eV wide. Within that stretch it comes nearest at 0.97 eV, where ε is −26 + 54i along a, −16 + 46i along b and 27 + 54i along c.", "The remaining notes are on the crystal's structure and ground state.", "The magnetic order is undecided, since the lowest states are too close to rank with confidence."]}, "run_times": {"this_property": ["r²SCAN single point with independent-particle optics (6 atoms, 864 k-points, 432-point k-mesh for the optics, 91 bands, k·p interpolation between the k-points, spin-polarised): 82 s on 4 vCPUs (AMD EPYC)."]}}